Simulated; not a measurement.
{"formula": "MoN2", "space_group": "P-6m2", "property": "Raman spectrum", "method": {"name": "harmonic modes at Γ, from force constants, Born charges and Raman tensors by perturbation theory in r²SCAN, with Placzek's formula for a powder's areas at 532 nm and 300 K, off resonance", "program": "The DFT code, with our own scripts for the modes, their symmetries and their areas", "known_error": "In our tests on 40 insulators, half of 110 measured Raman lines were met within 1.4%, and nine in ten within 7%; the line of largest area was the one that is measured strongest in 8 of 10 crystals (whose spectra we took from memory), and no efficiency was set against a measured one."}, "notes": ["Strongest means of largest area. Widths aren't calculated, and a narrow line may stand taller.", "Only a few kinds of bond are examined in naming a mode's motion, so it may also stretch others.", "Polar modes are given at their transverse frequencies, with only the Raman area that is scattered within about 15 cm⁻¹ of those. Their longitudinal and oblique waves scatter at other frequencies, and are left out of the lines, the total and the shares.", "Stability away from Γ wasn't calculated."], "caution": "Some of these results are doubtful; see the notes after them.", "structure": {"cell": {"a": 2.906, "c": 3.876}, "sites": [["Mo", "1a", 0, 0, 0], ["N", "2h", "1/3", "2/3", 0.3205]], "relaxed_in": "r²SCAN", "starting_structure": "a calculated one from the Open Quantum Materials Database"}, "values": {"lines_allowed_by_symmetry": 3, "strongest_line_cm-1": 1085, "strongest_line_percent_of_area": 86, "strongest_line_efficiency_1e-9_per_cm_per_sr": 18000, "total_efficiency_1e-9_per_cm_per_sr": 21000, "lines": [{"frequency_cm-1": 573, "symmetry": "E′", "area_percent_of_strongest": 15, "kinetic_energy_and_motion": "N 77%, Mo 23%; shifts N₂ groups"}, {"frequency_cm-1": 618, "symmetry": "E″", "area_percent_of_strongest": 1, "kinetic_energy_and_motion": "N 100%; turns N₂ groups"}, {"frequency_cm-1": 1085, "symmetry": "A1′", "area_percent_of_strongest": 100, "kinetic_energy_and_motion": "N 100%; stretches N–N"}], "optical_modes_by_where_symmetry_allows_them": {"Raman": "A1′ + E″", "infrared": "A2″", "Raman and infrared": "E′"}, "mean_electronic_permittivity": 14.88}, "ground_state": {"method": "r²SCAN", "program": "dft", "energy_above_hull_meV_per_atom": 41, "magnetic_order": "none"}, "notes_on_the_results": {"notes": ["In the vibration at 1085 cm⁻¹, with the largest move of an atom taken as 0.1 Å, the first-order changes of length include +0.20 Å for N–N (1.39 Å long) and −0.06 Å for Mo–N (2.09 Å long).", "With a least direct gap of only 1.30 eV in r²SCAN, the Raman strengths are rough, and in our test a gap of 1.2 eV gave ZnO the wrong strongest line. They grow fast as a gap narrows, so any error in the gap shows in them, and a laser of 2.33 eV that is near the real gap, or above it, gives other strengths, by resonance.", "The remaining notes are on the crystal's structure and ground state.", "Another structure of this formula, one built by analogy in space group P6_3/mmc, lies 10 meV per atom below the crystal.", "At its size, the gap in r²SCAN is typically 20 to 40% too narrow, by our tests, and can be under half the real one."]}, "run_times": {"this_property": ["r²SCAN DFPT Γ-point phonons, permittivity and Born charges with their ground state (3 atoms, 968 k-points, further k-points of its own for the field's response): 10 s on 4 vCPUs (Intel Xeon 6975P-C).", "r²SCAN DFPT Raman tensors and χ⁽²⁾ with their ground state (3 atoms, 384 k-points, 1,690-point k-mesh for the density and further k-points of its own for the field's response): 23 s on 16 vCPUs (AMD EPYC).", "Together these used 6.8 vCPU-minutes."]}}